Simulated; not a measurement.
{"formula": "LaBiCu2O2Se2", "space_group": "P4mm", "property": "point defect", "of": {"defect": "Sn on Bi's site"}, "method": {"name": "HSE06 supercell at one k-point, with the atoms held where r²SCAN left them after a search in PBEsol, and corrected for its size", "program": "VASP 6.6.1, with our DFT code for the band gap and the permittivities, and pydefect 0.10.1 for the correction"}, "notes": ["Charges from +1 to −1 were calculated, in a supercell of 64 atoms whose images lie 11.3 Å apart. There, at one mean-value k-point, away from Γ, VASP relaxed eight defect structures with PBEsol, and then, with r²SCAN, the best at each charge that the defect held. A relaxation stops, often at its first step in the second functional, once it is predicted to gain under 4 meV more in the first or 8 meV in the second, and that gain is counted. One that runs out of steps may have up to 50 meV left. The size correction (after Kumagai and Oba) uses a static permittivity of 23 to 63 by axis, from our DFT code's perturbation theory with r²SCAN. That functional gives this crystal a direct gap of only 0.48 eV, so the permittivity is a rough one, from a coarse k-mesh that avoids the points of high symmetry.", "Only the nearest neighbours are listed, so longer bonds may be left out.", "A shallow level's depth isn't the hybrid's own, since the model takes its mass and permittivity from the study in r²SCAN.", "The remaining notes are on the crystal's structure and ground state.", "r²SCAN binds monovalent Cu in oxides too weakly against divalent Cu and the metal, by about 0.1 eV for each Cu atom in our test against measurement. So it makes Cu₂O unstable against CuO and Cu, though the real one is stable.", "The ground state's two gaps alone don't show whether spin–orbit coupling has inverted the bands.", "r²SCAN puts Cu's and Ag's filled d levels too high, so such a compound's gap is typically 0.6 to 1.1 eV too narrow, and can close.", "With spin–orbit coupling a gap in r²SCAN is usually too narrow, unless the bands are inverted, so it needn't be nearer the real one than the gap without."], "caution": "Some of these results are doubtful; see the notes after them.", "values": {"host_band_gap_eV": 1.01, "stable_charges": [0, -1], "transition_levels": [{"charges": "0/-1", "above_valence_band_eV": 0.01, "below_conduction_band_eV": 1.0, "kind": "shallow acceptor"}]}, "structure": {"cell": {"a": 3.994, "c": 8.902}, "sites": [["La", "1a", 0, 0, 0], ["Bi", "1b", 0.5, 0.5, 0.2795], ["Cu", "2c", 0.5, 0, 0.6483], ["O", "2c", 0.5, 0, 0.1498], ["Se", "1a", 0, 0, 0.4843], ["Se", "1b", 0.5, 0.5, 0.8223]], "relaxed_in": "r²SCAN", "starting_structure": "a calculated one from the Open Quantum Materials Database"}, "ground_state": {"method": "r²SCAN", "program": "our DFT code", "energy_above_hull_meV_per_atom": 8, "magnetic_order": "none"}, "notes_on_the_results": {"notes": ["VASP then ran HSE06 on two of the defect's structures and on the perfect cell, with the atoms held. Those are the states that were stable in r²SCAN or might become so, and the hybrid hasn't tested any other charge. The valence-band top is the perfect cell's highest level, moved by r²SCAN's step from its k-point to the true top, and the gap of 1.0 eV is HSE06's by our DFT code. These values leave out spin–orbit coupling, which narrows the ground state's gap by 0.22 eV.", "As the Fermi level rises through the gap, the defect's charge goes from 0 to −1. (0/−1) is shallow: no deeper state of its hole was found, and a hydrogen-like model with a calculated band mass of 1.5 free-electron masses binds it by roughly 0.01 eV. No positive state was found to be stable in the gap.", "Counting from the valence-band top, the study from r²SCAN's energies, in the same gap, has (0/−1) shallow, about 0.01 eV from the valence-band top by a hydrogen-like model.", "At a charge of −1, it has 4 O at 2.34 Å, where Bi had 4 O at 2.31 Å.", "In HSE06 some of the charge is in a band at a charge of 0, so that state is left out.", "These further numbers aren't settled. A state at a charge of 0 isn't counted, since some of the charge is in a band. If it is counted, then by HSE06's own states, at 0 and −1, (0/−1) lies 0.14 eV above the valence-band top. The energy of so spread a hole depends on the cell. At its one k-point, the perfect crystal's highest filled level lies 0.05 eV below the valence-band top, and the hole gains up to 0.12 eV by exchange with itself."], "on_the_method": {"known_error": "Twenty donors' levels were 0.13 eV from measured ones on average, but the eight deeper than 0.1 eV were 0.3 off and the worst 1.2."}}, "run_times": {"this_property": ["Our DFT code, r²SCAN single point, 2 runs (8 atoms): 7 s (64 k-points) and 7 s (294 k-points) on 4 vCPUs (AMD EPYC).", "Our DFT code, HSE06 single point with band energies (8 atoms, 147 k-points, bands at 1 k-point): 56 s on 16 vCPUs (AMD EPYC).", "Our DFT code, r²SCAN single point with band energies (8 atoms, 128 k-points, bands at 4 k-points): 9 s on 4 vCPUs (AMD EPYC).", "Our DFT code, r²SCAN DFPT permittivity and Born charges with their ground state (8 atoms, 64 k-points): 4.7 min on 4 vCPUs (AMD EPYC).", "Our DFT code, r²SCAN DFPT Γ-point phonons with their ground state (8 atoms, 64 k-points): 21 min on 4 vCPUs (AMD EPYC).", "pydefect, finite-size charge corrections, 8 runs: 2 s each on 4 vCPUs, summing to 16 s.", "Its runs, timed or not, include those on the perfect crystal, and the semilocal search for the defect's structures."]}}